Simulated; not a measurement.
{"formula": "InGeMoO6", "space_group": "P4_2nm", "property": "band gap", "method": {"name": "HSE06, without phonons or spin–orbit coupling", "program": "dft", "known_error": "In our one test on a magnet of a 4d or 5d metal HSE06's gap was about 2 eV wider than the measured one, and in 44 magnetic insulators of 3d metals it missed by 0.7 eV on average."}, "notes": ["Those differ slightly, which adds to the error of any difference between the runs, and can by itself fail a check.", "HSE06's band edges were sought on its k-mesh, at points where the ground state's bands lie at or near their edges, and where its own levels pointed to a narrower gap. So a place that symmetry doesn't fix is usually taken from those bands, and is only rough.", "HSE06 with spin–orbit coupling isn't set up here for magnets.", "Spin–orbit coupling, which is left out, may change this gap.", "An atomic sphere holds only a third to three quarters of a 4d or 5d ion's spin.", "Coordinates of k are in the reciprocal axes of the conventional cell.", "The remaining notes are on the crystal's structure and ground state.", "The gap in r²SCAN+U may be too narrow, but a U on Mo or W can also open a gap in a crystal that is really a metal.", "r²SCAN+U can choose the wrong magnetic order, or give one to a crystal that really has none.", "A U can give moments to a compound with one d electron that really has none, as it does the metal SrVO₃, and VO₂, whose ions really pair."], "caution": "Some of these results are doubtful; see the notes after them.", "values": {"band_gap_eV": 2.35, "gap_type": "indirect, but nearly direct", "valence_top_at": "near k = (0.26, 0.26, 0)", "conduction_bottom_at": "near k = (0.33, 0.33, 0.04)", "least_direct_gap_eV": 2.38, "least_direct_gap_at": "near k = (0.3, 0.3, 0)", "band_gap_with_spin_orbit_eV": null, "sizes_of_the_largest_moments_within_atomic_spheres_μB": {"Mo": 0.53}}, "structure": {"cell": {"a": 4.61, "c": 9.335}, "sites": [["In", "2a", 0, 0, 0], ["Ge", "2a", 0, 0, 0.3349], ["Mo", "2a", 0, 0, 0.666], ["O", "4c", 0.1802, 0.1802, 0.4969], ["O", "4c", 0.2055, 0.2055, 0.1849], ["O", "4c", 0.213, 0.213, 0.8251]], "relaxed_in": "r²SCAN+U (U = 2.7 eV on Mo)", "starting_structure": "a calculated one from the Alexandria database"}, "ground_state": {"method": "r²SCAN+U", "program": "dft", "energy_above_hull_meV_per_atom": 43, "band_gap_eV": 1.97, "magnetic_order": "antiferromagnetic"}, "notes_on_the_results": {"notes": ["At their nearest, the two edges' k-points lie 0.14 Å⁻¹ apart.", "HSE06 can hold up moments and open a false gap in a compound of a 4d or 5d metal that is really a metal, as many ruthenates and molybdates are."]}, "run_times": {"this_property": ["HSE06 single point with band energies (18 atoms, 75 k-points, bands at 9 k-points, spin-polarised): 2.2 min on 16 vCPUs (AMD EPYC).", "PBEsol+U single point, 2 runs (18 atoms, 16 k-points, spin-polarised): 11 to 12 s each on 4 vCPUs (AMD EPYC).", "PBEsol+U search for the lowest filling of the orbitals (18 atoms, 16 k-points, spin-polarised, light settings): 32 s on 4 vCPUs (AMD EPYC).", "HSE06 single point with band energies (18 atoms, 75 k-points, bands at 12 k-points, spin-polarised): 8.0 min on 16 vCPUs (AMD EPYC).", "Together these used 2.8 vCPU-hours."]}}